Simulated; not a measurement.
{"formula": "Ac4AlTe3", "space_group": "Pm-3m", "property": "optical response and colour of a metal", "method": {"name": "r²SCAN+rVV10", "program": "dft", "known_error": "In our tests on 21 metals, its reflectance near 633 nm missed the measured one by 4 percentage points in the median, but by 19 to 28 in copper, TiN and AuAl₂, and in an earlier test by 38 in VN."}, "notes": ["The spectrum is that of independent particles, without local fields or spin–orbit coupling. The free electrons' damping isn't calculated, but taken as 0.1 eV. The transitions between bands are smeared by 0.1 eV, and their lifetimes, which would smooth peaks and dips, are left out.", "A reflectance is a flat surface's at normal incidence, and the colour is that of its mirror reflection in daylight. They and ε are means over polarisations. The film is free-standing and has that mean ε, and the sunlight is AM1.5G. The sphere is far smaller than the wavelength, and a value for a range is a mean over photon energy. The dip is the lowest clear local minimum from 390 to 750 nm, and its place is only rough.", "The lowest plasmon is taken as the first energy at which ε₁ rises through zero with an ε₂ under 2, or under 5 if that zero is sharp. The strongest peak of energy loss can lie far higher. Over 8 eV ε₁ often grazes zero, so the plasmon can be many eV wide, and another zero could have counted. Its energy hasn't been tested against measurement."], "values": {"unscreened_plasma_energy_of_free_electrons_eV": 2.77, "lowest_plasmon_eV": 11.15, "interband_onset_eV": null, "reflectance_percent": {"450 nm": 26, "550 nm": 31, "633 nm": 36, "650 nm": 36}, "permittivity_at_633_nm": {"ε1": 0.67, "ε2": 7.8}, "dip_in_reflectance": {"wavelength_nm": 410, "reflectance_percent": 23}, "interband_ε2": {"0.5 eV": 43, "0.75 eV": 27, "1 eV": 24, "1.25 eV": 13, "1.5 eV": 8.6, "2 eV": 7.5, "3 eV": 4.7, "5 eV": 7.0}, "colour_CIELAB": {"L*": 63, "a*": 3, "b*": 9, "C*": 9}, "sunlight_absorbed_by_an_opaque_piece_percent": 56, "daylight_through_a_10_nm_film_percent": 54, "absorption_of_a_small_sphere_in_water_um2_per_um3": {"400 to 700 nm": 24, "700 to 1350 nm": 12}, "mean_interband_ε2_from_800_to_2500_nm": 22}, "structure": {"cell": {"a": 6.684}, "sites": [["Al", "1a", 0, 0, 0], ["Ac", "1b", 0.5, 0.5, 0.5], ["Ac", "3d", 0.5, 0, 0], ["Te", "3c", 0, 0.5, 0.5]], "relaxed_in": "r²SCAN+rVV10", "starting_structure": "a calculated one from the Alexandria database"}, "ground_state": {"method": "r²SCAN+rVV10", "program": "dft", "energy_above_hull_meV_per_atom": 20, "magnetic_order": "none"}, "notes_on_the_results": {"notes": ["The mean ε₁ first rises through zero at 1.76 eV, but with an ε₂ of 7.6 that is too damped to count as a plasmon. The lowest zero that is sharp, or has little loss, is the plasmon at 11.15 eV.", "Up to 8 eV, the mean ε₂ of the transitions between bands has local peaks of 42 at 0.5 eV, 8.2 at 4.7 eV and 9.0 at 5.8 eV. It is already over 1 at 0.3 eV, the lowest energy that is looked at, so no onset is given. A clear window, in which it stays under 1 just above the plasmon, is looked for only where the plasmon lies under 5 eV.", "Between 0.5 and 5 eV, a small sphere of it in water absorbs with its most prominent peak at 2.90 eV, where its cross-section for each volume is 26 μm² per μm³ and ε is 2.3 + 5.2i. By 5 eV that cross-section has risen further, to 50. The sphere's plasmon needs ε₁ near −3.5 and a small ε₂."]}, "run_times": {"this_property": ["r²SCAN+rVV10 single point with independent-particle optics (8 atoms, 256 k-points, 127 empty bands, k·p interpolation between the k-points): 16 min on 4 vCPUs (Intel Xeon)."]}}